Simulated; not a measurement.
{"formula": "Na2CaUS4", "space_group": "I-4m2", "property": "refractive index and optical absorption", "method": {"name": "r²SCAN by independent particles, moved to HSE06's gap, without excitons, local fields, phonons or spin–orbit coupling", "program": "dft", "known_error": "We have no test on magnets, and in our tests on 54 other crystals with direct gaps over 1.2 eV, it missed the refractive index measured below the gap by 3% on average."}, "notes": ["Spin–orbit coupling, which is left out, splits a partly filled f shell, and may change the gap and this spectrum markedly.", "The onsets share the error of HSE06's gap. We have no test on such magnets, and in our tests on four magnetic dioxides of actinides HSE06 missed the measured gap by 0.3 eV on average.", "The remaining notes are on the crystal's structure and ground state.", "A partly filled 5f shell has several states in r²SCAN, and a calculation can end in one that is up to 0.1 eV per atom above the lowest, with another gap and another ranking of the magnetic orders.", "The ground state's moments on uranium are the spins alone, without the orbital moments that spin–orbit coupling brings. The real moments on uranium, and their order, may be quite different, or they may vanish.", "r²SCAN puts the filled 5f levels of uranium too high and the empty ones too low, so the real gap may be much wider than r²SCAN's.", "With spin–orbit coupling a gap in r²SCAN is usually too narrow, so it needn't be nearer the real one than the gap without.", "r²SCAN can choose the wrong magnetic order, or give one to a crystal that really has none."], "caution": "Some of these results are doubtful; see the notes after them.", "values": {"refractive_index_at_long_wavelengths": 2.15, "electronic_permittivity": 4.63, "refractive_index_at_589_nm": 2.25, "refractive_index_at_589_nm_by_polarisation": {"across c": 2.26, "along c": 2.24}, "birefringence_at_long_wavelengths": 0.026, "birefringence_at_589_nm": 0.029, "abbe_number": null, "onset_of_direct_absorption_at_1_per_μm_eV": 2.72, "onset_above_band_gap_eV": 0.26, "onset_of_direct_absorption_at_10_per_μm_eV": 2.8, "direct_absorption_at_589_nm_per_μm": 0, "efficiency_of_an_ideal_solar_cell_0.5_μm_thick_by_direct_absorption_percent": 7.1}, "structure": {"cell": {"a": 5.624, "c": 11.626}, "sites": [["Na", "2a", 0, 0, 0], ["Na", "2c", 0, 0.5, 0.25], ["Ca", "2b", 0, 0, 0.5], ["U", "2d", 0, 0.5, 0.75], ["S", "4e", 0, 0, 0.257], ["S", "4f", 0, 0.5, 0.5233]], "relaxed_in": "r²SCAN", "starting_structure": "a calculated one from the Alexandria database"}, "ground_state": {"method": "r²SCAN", "program": "dft", "energy_above_hull_meV_per_atom": 29, "magnetic_order": "antiferromagnetic", "kind_of_order_is_decided_in_this_method": false}, "notes_on_the_results": {"notes": ["Every transition is moved up by 1.83 eV, which makes the least direct gap 2.71 eV, as in HSE06. The band gap in HSE06 is 2.46 eV, and without phonons nothing is absorbed between the two.", "The transition across r²SCAN's least direct gap is forbidden or nearly so: its Kane energy 2|p|²/m is under 0.01 eV. The first transition at that point whose mean Kane energy is 1 eV or more lies 2.84 eV higher. But absorption is strong just above that gap, so the transition across the least direct gap doesn't describe the edge.", "Some polarisation reaches 1 per μm at 2.71 eV, and at 2.81 eV all of them do, a spread of 0.10 eV. By axis, it is first reached at 2.71 eV across c and 2.81 eV along c.", "Up to 10 eV, the mean ε₂, smoothed by 0.1 eV, has peaks of 1.0 at 2.8 eV, 4.7 at 5.6 eV, 6.0 at 6.5 eV and 6.1 at 8.3 eV.", "The mean index rises by 0.1263 from 656 to 486 nm, for an Abbe number of 9.9, which doesn't count, since the crystal absorbs at or near those wavelengths.", "Sunlight (AM1.5G) offers 6.7 mA/cm² above the band gap of 2.46 eV, of which a film 500 nm thick on a mirror, with no reflection at its front, absorbs 3.6 by direct transitions. With only the radiative loss of a perfect absorber with that gap, a film's efficiency would be 7.1%. That is as uncertain as the absorption near the edge.", "The shift exceeds the gap that it corrects, so the strength of the absorption near the edge is uncertain. Where that absorption is strong, the index is uncertain too, even at long wavelengths. In a magnet one shift for all transitions is crude, and those within an ion's own shell, which colour many such crystals, are missing. Its magnetic order, with its orbitals, has less symmetry than the given structure, and so adds to any difference between polarisations. Domains, or warmth, would average that part out. With uranium, spin–orbit coupling could lower the edge by anything from almost nothing to about 1.2 eV, and no value from this spectrum is corrected for that. If p, d or f levels of uranium form a band edge, spin–orbit coupling mixes them, which can brighten a weak or forbidden transition, though not one that parity forbids, and can shrink the spread between polarisations. r²SCAN misplaces the f levels of uranium, so the transitions from or to them are unreliable.", "The order of its spins splits polarisations that the given structure makes alike, so the spread of the onsets is unsure, and the birefringence may owe something to that order.", "The remaining notes are on the crystal's structure and ground state.", "The ground state's band edges weren't searched for again with spin–orbit coupling, so its gap with that may be too wide.", "Its orders lie further apart than couplings of spins could put them, mostly by their fillings of the 5f orbitals, so the order is in doubt."]}, "run_times": {"this_property": ["HSE06 single point with band energies, 2 runs (32 atoms, 10 k-points, bands at 7 k-points, spin-polarised): 24 to 27 min each on 32 vCPUs (Intel Xeon).", "PBEsol+U single point, 2 runs (32 atoms, 9 k-points, spin-polarised): 75 s to 16 min each on 4 vCPUs (Intel Xeon).", "PBEsol+U search for the lowest filling of the orbitals (32 atoms, 9 k-points, spin-polarised, light settings): 19 min on 4 vCPUs (Intel Xeon).", "r²SCAN single point with independent-particle optics, 2 runs (32 atoms, 128 k-points, spin-polarised): 14 min (1 k-point for the optics, 114 empty bands) and 4.0 h (204 empty bands, k·p interpolation between the k-points) on 16 vCPUs (Intel Xeon).", "Together these used 97 vCPU-hours."]}}